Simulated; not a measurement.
{"formula": "RbPuBr3", "space_group": "Pnma", "property": "orbital make-up of the electronic states", "method": {"name": "r²SCAN+U (U = 1 eV on Pu), with Löwdin's projections of the states", "program": "dft", "known_error": "We haven't tested it with a U on an f shell, and without a U another choice of orbitals often changes a share by 10 to 60% of itself, and typically moves a centre by 0.1 eV, or by 0.3 for an early metal's d and 0.7 for a metal's p."}, "notes": ["The DFT code projects the states on free atoms' orbitals, made orthogonal by Löwdin's method, and our own script averages over energy, so counts and shares are approximate.", "A shell's centre is the mean energy of the middle 80% of its filled states, over all its element's atoms, and its marks are the means around their 10% and 90% points. Its count includes its share of the bonds, so a formally empty shell has one too.", "Energies are from the valence-band top, and states are counted down to −12 eV, or −17 for Rb 4p, Pu 6d and Br 4p. A shell may have gaps between its marks, so its centre is a mean and needn't be a level. Weight in a distant band can pull a mark far out, and the centre too.", "The U lowers the filled states of the shell that it acts on and raises the empty ones, so these figures depend on its size.", "In reality the 5f states of Pu are much changed by spin–orbit coupling and by correlation, which are left out, so their figures are only a rough guide.", "The shares of the highest filled and the lowest empty state are means over any states that are degenerate with them. Those within 0.3 eV can differ, since a flatter band nearby can outweigh that state.", "The rest of the states lies in shells that aren't named, such as most elements' outer s, or in no orbital, as between the atoms. At the lowest empty state it is so large that the named shells are a poor description. Most metals' empty p shells aren't projected on, so their neighbours' counts and shares take in part of that weight.", "The d shell of Pu is wide enough to take in part of the neighbours' states, so its weight in the filled states can be too high.", "These states are calculated without spin–orbit coupling, which would split Br 4p and Rb 4p.", "The remaining notes are on the crystal's structure and ground state.", "In our tests, r²SCAN+U put plutonium's dihalides, Pu₂Cl₅ and Pu₂Br₅ 40 to 110 meV per atom below mixtures of the metal and the trihalide. That is doubtful, since a study of the phase diagram of Pu and PuCl₃ found no lower chloride (Los Alamos report LADC-5728).", "The ground state's two gaps alone don't show whether spin–orbit coupling has inverted the bands.", "With spin–orbit coupling a gap in r²SCAN+U is usually too narrow, unless the bands are inverted, so it needn't be nearer the real one than the gap without.", "r²SCAN+U can choose the wrong magnetic order, or give one to a crystal that really has none."], "caution": "The crystal's structure or ground state is in some doubt; see the notes after the results.", "values": {"filled_shells": {"Rb 4p": {"electrons_per_atom": 6.0, "centre_eV": -12.92, "lower_mark_eV": -13.0, "upper_mark_eV": -12.9}, "Pu 6d": {"electrons_per_atom": 1.1, "centre_eV": null, "lower_mark_eV": null, "upper_mark_eV": -4.2}, "Pu 5f": {"electrons_per_atom": 6.0, "centre_eV": -0.46, "lower_mark_eV": -0.9, "upper_mark_eV": -0.1}, "Br 4p": {"electrons_per_atom": 5.5, "centre_eV": -4.98, "lower_mark_eV": -5.9, "upper_mark_eV": -4.3}}, "shares_within_0.3_eV_of_the_valence_band_top_percent": {"Pu 5f": 97, "Br 4p": 1, "Pu 6d": 1, "the rest": 1}, "shares_within_0.3_eV_of_the_conduction_band_bottom_percent": {"Pu 6d": 73, "Br 4p": 7, "Pu 5f": 4, "the rest": 16}, "shares_of_the_highest_filled_state_percent": {"Pu 5f": 96, "Br 4p": 3}, "shares_of_the_lowest_empty_state_percent": {"Pu 5f": 9, "Br 4p": 2, "the rest": 89}, "other_spins_edge_below_the_valence_band_top_eV": 3.98, "other_spins_edge_above_the_conduction_band_bottom_eV": 0.26, "top_and_bottom_have_opposite_spins": false}, "structure": {"cell": {"a": 8.214, "b": 4.67, "c": 18.439}, "sites": [["Rb", "4c", 0.1329, 0.25, 0.198], ["Pu", "4c", 0.2621, 0.25, 0.957], ["Br", "4c", 0.1753, 0.25, 0.7983], ["Br", "4c", 0.3691, 0.25, 0.5517], ["Br", "4c", 0.5112, 0.25, 0.0894]], "relaxed_in": "r²SCAN+U (U = 1 eV on Pu)", "starting_structure": "a calculated one from the Alexandria database"}, "ground_state": {"method": "r²SCAN+U", "program": "dft", "energy_above_hull_meV_per_atom": 0, "magnetic_order": "ferromagnetic", "kind_of_order_is_decided_in_this_method": false}, "notes_on_the_results": {"notes": ["Part of Pu 6d lies far down, among the s bands, which pull its lower mark down to −10.1 eV, and can pull its centre too, which comes out at −5.46 eV, so neither is given as a value.", "The highest energy at which Rb 4p holds most of the states is −12.81 eV, and the next band begins 6.30 eV above that.", "The remaining notes are on the crystal's structure and ground state.", "The crystal's relaxation moved far from the starting structure.", "The lowest calculated mixture of competing phases rests on the fitted energy of Pu, with which that metal's compounds can be off by 1 eV for each of its atoms. Alloys and other metal-rich compounds of Pu are left out in r²SCAN+U, and one of them might lower the mixture.", "The ground state's moments on plutonium are the spins alone, without the orbital moments that spin–orbit coupling brings. The real moments on plutonium, and their order, may be quite different, or they may vanish.", "The magnetic order is undecided, since the lowest states are too close to rank with confidence.", "The gap depends on the order: in r²SCAN+U and on the same k-points, another state, with opposed spins and no net moment, has a gap that is 0.09 eV wider.", "The electrons with a U may settle in several states, and this is the lowest that a search found in this cell."]}, "run_times": {"this_property": ["r²SCAN+U single point with density of states (20 atoms, 72 k-points, 252-point k-mesh for the density of states, spin-polarised): 6.6 min on 16 vCPUs (Intel Xeon)."]}}